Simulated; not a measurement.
{"formula": "Tl2Mg2US6", "space_group": "C2/m", "property": "refractive index and optical absorption", "method": {"name": "r²SCAN+rVV10 by independent particles, moved to HSE06's gap, without excitons, local fields, phonons or spin–orbit coupling", "program": "dft", "known_error": "In our tests on 54 crystals with direct gaps over 1.2 eV, it missed the refractive index measured below the gap by 3% on average, while Abbe numbers were about a quarter too high, and absorption near the edge was often only half the measured."}, "notes": ["The onsets share the error of HSE06's gap. In our three tests on gaps that end in an empty f level, HSE06 without spin–orbit coupling lay 0 to 1.1 eV above the measured optical gap.", "Coordinates of k are in the reciprocal axes of the conventional cell.", "The remaining notes are on the crystal's structure and ground state.", "Without spin–orbit coupling, a narrow gap in r²SCAN+rVV10 of a compound of Sb, Te, Hg or Tl can be too wide as well as too narrow.", "With spin–orbit coupling a gap in r²SCAN+rVV10 is usually too narrow, so it needn't be nearer the real one than the gap without."], "caution": "Some of these results are doubtful; see the notes after them.", "values": {"refractive_index_at_long_wavelengths": 2.59, "electronic_permittivity": 6.69, "refractive_index_at_589_nm": 2.88, "refractive_index_at_589_nm_by_polarisation": {"at 11° from a": 2.77, "along b": 2.93, "at 28° from c": 2.95}, "birefringence_at_long_wavelengths": 0.13, "birefringence_at_589_nm": 0.177, "abbe_number": null, "onset_of_direct_absorption_at_1_per_μm_eV": 2.35, "onset_above_band_gap_eV": 0.23, "onset_of_direct_absorption_at_10_per_μm_eV": 2.75, "direct_absorption_at_589_nm_per_μm": 0, "efficiency_of_an_ideal_solar_cell_0.5_μm_thick_by_direct_absorption_percent": 14.3}, "structure": {"cell": {"a": 6.452, "b": 11.254, "c": 7.817, "beta": 106.53}, "sites": [["Tl", "4g", 0, 0.1682, 0], ["Mg", "4h", 0, 0.3314, 0.5], ["U", "2c", 0, 0, 0.5], ["S", "4i", 0.2608, 0, 0.3068], ["S", "8j", 0.229, 0.1625, 0.6924]], "relaxed_in": "r²SCAN+rVV10", "starting_structure": "a calculated one from the Alexandria database"}, "ground_state": {"method": "r²SCAN+rVV10", "program": "dft", "energy_above_hull_meV_per_atom": 46, "magnetic_order": "none"}, "notes_on_the_results": {"notes": ["Every transition is moved up by 1.02 eV, which makes the least direct gap 2.13 eV, as in HSE06. That is also its band gap.", "The transition across r²SCAN+rVV10's least direct gap, at a point near k = (0, 0.86, 0.5), is forbidden or nearly so: its Kane energy 2|p|²/m is under 0.01 eV. The first transition at that point whose mean Kane energy is 1 eV or more lies 2.88 eV higher.", "Some polarisation reaches 1 per μm at 2.31 eV, and at 2.47 eV all of them do, a spread of 0.16 eV. The first polarisation lies nearly perpendicular to the ab plane and the last at 34° from a, 48° apart. In between, the strongest absorption falls back to 1.3 per μm, at 2.44 eV.", "Up to 9 eV, the mean ε₂, smoothed by 0.1 eV, has peaks of 6.4 at 3.6 eV, 8.6 at 5.6 eV and 8.2 at 6.5 eV.", "The mean index rises by 0.4405 from 656 to 486 nm, for an Abbe number of 4.3, which doesn't count, since the crystal absorbs at or near those wavelengths.", "Sunlight (AM1.5G) offers 12.0 mA/cm² above the band gap of 2.13 eV, of which a film 500 nm thick on a mirror, with no reflection at its front, absorbs 8.6. With only the radiative loss of a perfect absorber with that gap, a film's efficiency would be 14.3%.", "With an empty 5f shell, the real absorption can begin far under HSE06's gap. UO₃'s begins about 1 eV under it (Wei et al., Chem. Sci. 16, 6744, 2025), and uranyl salts absorb from 2.5 eV (Skrodzki et al., Sci. Rep. 8, 11629, 2018), though our HSE06 gives UO₂F₂ a gap of 5.0 eV. If p, d or f levels of Tl and uranium form a band edge, spin–orbit coupling mixes them, which can brighten a weak or forbidden transition, though not one that parity forbids, and can shrink the spread between polarisations. r²SCAN+rVV10 misplaces the f levels of uranium, so the transitions from or to them are unreliable.", "Spin–orbit coupling, which is left out, narrows the least direct gap by 0.16 eV, and may move the onsets by as much. The absorption at 589 nm could then be much stronger."]}, "run_times": {"this_property": ["HSE06 single point with band energies (11 atoms, 80 k-points, bands at 5 k-points): 2.8 min on 16 vCPUs (Intel Xeon).", "r²SCAN+rVV10 single point with independent-particle optics (11 atoms, 80 k-points, 110 bands, k·p interpolation between the k-points): 76 s on 4 vCPUs (Intel Xeon).", "r²SCAN+rVV10 single point with independent-particle optics (11 atoms, 80 k-points, 1 k-point for the optics, 29 empty bands): 60 s on 4 vCPUs (Intel Xeon).", "Together these used 53 vCPU-minutes."]}}